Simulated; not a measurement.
{"formula": "C9H11NO3S", "space_group": "P2_1/m", "property": "effective masses", "method": {"name": "r²SCAN+rVV10 without spin–orbit coupling or phonons, as the bare bands' conductivity masses, averaged over each edge's carriers at 300 K", "program": "The DFT code and BoltzTraP2 26.3.1"}, "notes": ["A carrier's mass is the harmonic mean over directions.", "The distance to the next band is the least at one k-point, among the states within 0.1 eV of the edge.", "A density-of-states mass gives the effective density of states at 300 K, and can lie under the conductivity mass where a band isn't parabolic.", "Values are capped at 50 mₑ. A heavier mass is only rough, and the interpolation's noise can make it far too light.", "Coordinates of k are in the reciprocal axes of the conventional cell.", "The remaining notes are on the crystal's structure and ground state.", "In a crystal of molecules, the gap in r²SCAN+rVV10 was typically 35 to 45% narrower than by G₀W₀ in our tests."], "structure": {"cell": {"a": 7.563, "b": 6.574, "c": 10.256, "beta": 106.93}, "sites": [["C", "2e", 0.03, 0.25, 0.0726], ["C", "2e", 0.1047, 0.25, 0.2111], ["C", "2e", 0.2991, 0.25, 0.2365], ["C", "2e", 0.3312, 0.25, 0.1123], ["C", "2e", 0.3321, 0.25, 0.6694], ["C", "2e", 0.6671, 0.25, 0.7377], ["C", "2e", 0.8388, 0.25, 0.9875], ["C", "4f", 0.2354, 0.0586, 0.6925], ["H", "2e", 0.0276, 0.25, 0.2844], ["H", "2e", 0.3565, 0.25, 0.5696], ["H", "2e", 0.4017, 0.25, 0.335], ["H", "2e", 0.4544, 0.25, 0.0793], ["H", "2e", 0.9413, 0.25, 0.8224], ["H", "4f", 0.0957, 0.0564, 0.622], ["H", "4f", 0.2264, 0.0529, 0.7968], ["H", "4f", 0.309, 0.5765, 0.6752], ["O", "2e", 0.1688, 0.25, 0.0113], ["O", "2e", 0.514, 0.25, 0.7723], ["O", "2e", 0.7104, 0.25, 0.0366], ["N", "2e", 0.8222, 0.25, 0.8484], ["S", "2e", 0.6929, 0.25, 0.5822]], "relaxed_in": "r²SCAN+rVV10", "starting_structure": "a measured one from the Crystallography Open Database"}, "values": {"electron_mass_mₑ": 9.4, "electron_masses_by_direction_mₑ": {"at 3° from a": 5.6, "along b": 14, "at 3° from the normal to the ab plane": 14}, "electron_density_of_states_mass_mₑ": 12, "effective_density_of_conduction_states_at_300_K_per_cm3": 1e+21, "conduction_bottom_at": "zone-boundary point k = (0.5, 0.5, 0)", "distance_to_the_next_conduction_band_eV": 0.0, "hole_mass_mₑ": 21, "hole_masses_by_direction_mₑ": {"along b": 12, "at 8° from the normal to the ab plane": 20, "at 8° from a": "over 50"}, "hole_density_of_states_mass_mₑ": 13, "effective_density_of_valence_states_at_300_K_per_cm3": 1.1e+21, "valence_top_at": "Γ", "distance_to_the_next_valence_band_eV": 0.0}, "ground_state": {"method": "r²SCAN+rVV10", "program": "dft", "energy_above_hull_meV_per_atom": 226, "magnetic_order": "none"}, "notes_on_the_results": {"notes": ["Two bands meet at the conduction bottom, to within 5 meV.", "Holes, whose edge lies at Γ: 12.2 mₑ along b, 20.1 at 8° from the normal to the ab plane and 77 at 8° from a, with a harmonic mean of 20.8. Their density-of-states mass, with all bands and valleys, is 12.6 mₑ. At the edge's own wavevector, the next band lies 0.19 eV lower. Among the states within 0.1 eV of the edge, that vertical distance falls to zero.", "The remaining notes are on the crystal's structure and ground state.", "Its volume ends 8% smaller and its cell's b ends 6% shorter than in the measured structure from which it began. The calculation leaves out thermal and zero-point expansion."], "on_the_method": {"known_error": "We have no test on crystals of molecules or on bands as narrow as its electrons' and holes', whose masses depend strongly on the functional, and whose real carriers often hop as small polarons."}}, "run_times": {"this_property": ["r²SCAN+rVV10 single point with band energies, 6 runs (50 atoms, 24 k-points): from 8 s (bands at 2 k-points) to 37 s (bands at 320 k-points) on 16 vCPUs (AMD EPYC), summing to 2.1 min.", "BoltzTraP2, band interpolation and Boltzmann transport (50 atoms, 6 bands, 299 irreducible k-points): 5 s on 4 vCPUs (AMD EPYC).", "Together these used 34 vCPU-minutes."]}}